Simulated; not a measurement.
{"formula": "Pb4Ga4GeS12", "space_group": "P-42_1c", "property": "the band gap as a Kohn–Sham gap plus an explicit derivative discontinuity", "method": {"name": "the GLLB-SC potential, starting from the crystal as relaxed in r²SCAN", "program": "GPAW 26.7.0", "run_in": "GLLB-SC", "in_general": "Kuisma and colleagues' potential (2010) models exact exchange, and jumps when an electron is added. It runs self-consistently on the ground state's structure, in any antiferromagnetic order, without spin–orbit coupling. Against measured gaps (Tran and Blaha's list, 2017), at measured cells, ours err by 0.35 eV without bias for 29 common s–p semiconductors. They average 0.8 eV too high for 19 wide-gap insulators, and 0.9 too low for four copper(I) compounds. GPAW gives the levels and the discontinuity, and our own scripts find the band edges. Any check in JDFTx uses pseudopotentials from an atomic solver of our own, since it can't read GPAW's files."}, "values": {"band_gap_in_GLLB-SC_in_eV": 3.98, "excess_of_the_least_direct_gap_over_the_band_gap_in_GLLB-SC_in_eV": 0.1}, "structure": {"cell": {"a": 12.782, "c": 6.21}, "sites": [["Pb", "8e", 0.0079, 0.3166, 0.4057], ["Ga", "8e", 0.148, 0.764, 0.957], ["Ge", "2a", 0, 0, 0], ["S", "8e", 0.019, 0.6406, 0.9652], ["S", "8e", 0.0923, 0.0966, 0.2294], ["S", "8e", 0.1898, 0.7943, 0.3092]], "relaxed_in": "r²SCAN", "starting_structure": "a measured one from the Crystallography Open Database"}, "notes_on_the_results": {"notes": ["Band gap in GLLB-SC, by GPAW, on the structure that r²SCAN gave: 3.98 eV, indirect, from Γ to A. The least direct gap is 4.07 eV, at A.", "The Kohn–Sham levels lie 2.80 eV apart, and the derivative discontinuity raises the empty ones by 1.18 eV.", "Band gap in r²SCAN itself, by our DFT code in the ground state: 2.68 eV, indirect, from M to A."]}, "run_times": {"this_calculation": ["GPAW, GLLB-SC ground state and band-edge search (42 atoms, 12 k-points): 86 min on 16 vCPUs (Intel Xeon)."]}}